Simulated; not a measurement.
{"formula": "Sr2(VO)3(SeO3)5", "space_group": "Pnma", "property": "magnetic order and moments", "units": {"net spin moment": "μB per formula unit", "spin moment of V": "μB"}, "notes": ["An atom's calculated moment is the spin within a sphere whose radius is about 0.4 of its shortest bond. That isn't what is measured: in an ionic crystal it leaves out part of the ion's spin, a tenth in one test. So no difference from a measured moment is worked out.", "A ground state's magnetic order is among collinear orders.", "A ground state's net spin moment is of the spins alone.", "A ground state's spin moment of V is of the spin within an atomic sphere.", "A hybrid's magnetic order is among a few collinear orders from r²SCAN's search.", "The starting structure is a measured one from the Crystallography Open Database, with 112 atoms in the primitive cell.", "The ground states with a U are in r²SCAN+U (U = 1 eV on V) and PBE+U (U = 2.4 eV on V).", "Each ground state has the lowest of a few collinear magnetic orders, which needn't be the real crystal's.", "A method without structure_from relaxed the crystal itself. Its time sums all of its runs on this crystal, with any search of magnetic orders. A method with structure_from starts from that ground state, whose runs its time leaves out, and so does one with relaxed_again_from, which then relaxes the crystal by its own method. Runs on elements and free atoms, which many crystals share, are mostly left out too. Machines differ, so like runs' times can differ severalfold. K-points are counted before symmetry."], "calculated": {"the local density approximation": [{"method": "LDA", "program": "our DFT code", "qualified_as": {"net spin moment": "in its own antiferromagnetic order"}, "values": {"magnetic order": "antiferromagnetic", "net spin moment": 0.0, "spin moment of V": 0.62}, "vCPU_hours": 34, "longest_run": "Our DFT code, LDA single point with band energies (112 atoms, 36 k-points, bands at 73 k-points, spin-polarised): 23 min on 16 vCPUs (Intel Xeon)"}], "GGAs": [{"method": "BLYP", "program": "our DFT code", "qualified_as": {"net spin moment": "in its own antiferromagnetic order"}, "values": {"magnetic order": "antiferromagnetic", "net spin moment": 0.0, "spin moment of V": 0.67}, "vCPU_hours": 17, "longest_run": "Our DFT code, BLYP single point with band energies (112 atoms, 24 k-points, bands at 45 k-points, spin-polarised): 10 min on 16 vCPUs (Intel Xeon)"}, {"method": "PBE", "program": "our DFT code", "qualified_as": {"net spin moment": "in its own antiferromagnetic order"}, "values": {"magnetic order": "antiferromagnetic", "net spin moment": 0.0, "spin moment of V": 0.66}, "vCPU_hours": 19, "longest_run": "Our DFT code, PBE single point with band energies (112 atoms, 24 k-points, bands at 35 k-points, spin-polarised): 14 min on 16 vCPUs (AMD EPYC)"}, {"method": "PBEsol", "program": "our DFT code", "qualified_as": {"net spin moment": "in its own antiferromagnetic order"}, "values": {"magnetic order": "antiferromagnetic", "net spin moment": 0.0, "spin moment of V": 0.64}, "vCPU_hours": 20, "longest_run": "Our DFT code, PBEsol single point with band energies (112 atoms, 24 k-points, bands at 40 k-points, spin-polarised): 8.6 min on 16 vCPUs (AMD EPYC)"}, {"method": "revPBE", "program": "our DFT code", "qualified_as": {"net spin moment": "in its own antiferromagnetic order"}, "caution": "Some of these results are doubtful; see the notes after them.", "values": {"magnetic order": "antiferromagnetic", "net spin moment": 0.0, "spin moment of V": 0.67}, "vCPU_hours": 20, "longest_run": "Our DFT code, revPBE single point with band energies (112 atoms, 24 k-points, bands at 38 k-points, spin-polarised): 16 min on 16 vCPUs (Intel Xeon)", "notes_on_the_results": {"notes": ["Its relaxation moved far from the starting structure, so its bonding may differ from the real crystal's."]}}, {"method": "RPBE", "program": "our DFT code", "qualified_as": {"net spin moment": "in its own antiferromagnetic order"}, "caution": "Some of these results are doubtful; see the notes after them.", "values": {"magnetic order": "antiferromagnetic", "net spin moment": 0.0, "spin moment of V": 0.68}, "vCPU_hours": 18, "longest_run": "Our DFT code, RPBE single point with band energies (112 atoms, 24 k-points, bands at 38 k-points, spin-polarised): 9.7 min on 16 vCPUs (Intel Xeon)", "notes_on_the_results": {"notes": ["Its relaxation moved far from the starting structure, so its bonding may differ from the real crystal's."]}}], "GGAs with dispersion forces": [{"method": "PBE+D3", "program": "our DFT code", "qualified_as": {"net spin moment": "in its own antiferromagnetic order"}, "values": {"magnetic order": "antiferromagnetic", "net spin moment": 0.0, "spin moment of V": 0.65}, "vCPU_hours": 19, "longest_run": "Our DFT code, PBE+D3 single point with band energies (112 atoms, 24 k-points, bands at 40 k-points, spin-polarised): 8.0 min on 16 vCPUs (AMD EPYC)"}, {"method": "revPBE+D3", "program": "our DFT code", "qualified_as": {"net spin moment": "in its own antiferromagnetic order"}, "values": {"magnetic order": "antiferromagnetic", "net spin moment": 0.0, "spin moment of V": 0.66}, "vCPU_hours": 17, "longest_run": "Our DFT code, revPBE+D3 single point with band energies (112 atoms, 24 k-points, bands at 32 k-points, spin-polarised): 14 min on 16 vCPUs (AMD EPYC)"}], "meta-GGAs": [{"method": "LAK", "program": "VASP 6.6.1", "qualified_as": {"net spin moment": "in its own antiferromagnetic order"}, "values": {"magnetic order": "antiferromagnetic", "net spin moment": 0.0, "spin moment of V": 0.73}}, {"method": "r²SCAN", "program": "our DFT code", "qualified_as": {"net spin moment": "in its own antiferromagnetic order"}, "values": {"magnetic order": "antiferromagnetic", "net spin moment": 0.0, "spin moment of V": 0.7}, "vCPU_hours": 19, "longest_run": "Our DFT code, r²SCAN single point with band energies (112 atoms, 24 k-points, bands at 40 k-points, spin-polarised): 10 min on 16 vCPUs (Intel Xeon)"}, {"method": "r²SCAN+D3", "program": "our DFT code", "qualified_as": {"net spin moment": "in its own antiferromagnetic order"}, "values": {"magnetic order": "antiferromagnetic", "net spin moment": 0.0, "spin moment of V": 0.7}, "vCPU_hours": 23, "longest_run": "Our DFT code, r²SCAN+D3 single point with band energies (112 atoms, 24 k-points, bands at 31 k-points, spin-polarised): 18 min on 16 vCPUs (Intel Xeon)"}, {"method": "r²SCAN+D4", "program": "our DFT code", "qualified_as": {"net spin moment": "in its own antiferromagnetic order"}, "values": {"magnetic order": "antiferromagnetic", "net spin moment": 0.0, "spin moment of V": 0.7}, "vCPU_hours": 20, "longest_run": "Our DFT code, r²SCAN+D4 single point with band energies (112 atoms, 24 k-points, bands at 31 k-points, spin-polarised): 16 min on 16 vCPUs (Intel Xeon)"}, {"method": "r²SCAN+rVV10", "program": "our DFT code", "qualified_as": {"net spin moment": "in its own antiferromagnetic order"}, "values": {"magnetic order": "antiferromagnetic", "net spin moment": 0.0, "spin moment of V": 0.7}, "vCPU_hours": 23, "longest_run": "Our DFT code, r²SCAN+rVV10 single point with band energies (112 atoms, 24 k-points, bands at 40 k-points, spin-polarised): 14 min on 16 vCPUs (Intel Xeon)"}, {"method": "SCAN", "program": "VASP 6.6.1", "qualified_as": {"magnetic order": "its energy against the other sort of order wasn't established", "net spin moment": "in its own antiferromagnetic order"}, "values": {"magnetic order": "antiferromagnetic", "net spin moment": 0.0, "spin moment of V": 0.7}}], "functionals with a Hubbard U": [{"method": "PBE+U", "program": "our DFT code", "qualified_as": {"magnetic order": "undecided", "net spin moment": "in its own antiferromagnetic order"}, "values": {"magnetic order": "antiferromagnetic", "net spin moment": 0.0, "spin moment of V": 0.71}, "vCPU_hours": 19, "longest_run": "Our DFT code, PBE+U single point with band energies (112 atoms, 24 k-points, bands at 38 k-points, spin-polarised): 7.2 min on 16 vCPUs (AMD EPYC)"}, {"method": "r²SCAN+U", "program": "our DFT code", "qualified_as": {"magnetic order": "undecided", "net spin moment": "in its own antiferromagnetic order"}, "values": {"magnetic order": "antiferromagnetic", "net spin moment": 0.0, "spin moment of V": 0.72}, "vCPU_hours": 24, "longest_run": "Our DFT code, r²SCAN+U single point with band energies (112 atoms, 24 k-points, bands at 29 k-points, spin-polarised): 11 min on 16 vCPUs (AMD EPYC)"}], "hybrid functionals": [{"method": "B3LYP", "program": "our DFT code", "qualified_as": {"magnetic order": "undecided", "net spin moment": "in its own antiferromagnetic order"}, "values": {"magnetic order": "antiferromagnetic", "net spin moment": 0.0, "spin moment of V": 0.7}, "vCPU_hours": 109, "longest_run": "Our DFT code, B3LYP single point (112 atoms, 2 k-points, spin-polarised): 66 min on 32 vCPUs (AMD EPYC)"}, {"method": "HSE06", "program": "our DFT code", "qualified_as": {"magnetic order": "undecided", "net spin moment": "in its own antiferromagnetic order"}, "values": {"magnetic order": "antiferromagnetic", "net spin moment": 0.0, "spin moment of V": 0.7}, "vCPU_hours": 95, "longest_run": "Our DFT code, HSE06 single point (112 atoms, 2 k-points, spin-polarised): 52 min on 32 vCPUs (AMD EPYC)"}, {"method": "HSE06+D3", "program": "our DFT code", "qualified_as": {"magnetic order": "undecided", "net spin moment": "in its own antiferromagnetic order"}, "values": {"magnetic order": "antiferromagnetic", "net spin moment": 0.0, "spin moment of V": 0.7}, "vCPU_hours": 73, "longest_run": "Our DFT code, HSE06+D3 single point (112 atoms, 2 k-points, spin-polarised): 44 min on 32 vCPUs (AMD EPYC)"}, {"method": "HSEsol", "program": "our DFT code", "qualified_as": {"net spin moment": "in its own antiferromagnetic order"}, "values": {"magnetic order": "antiferromagnetic", "net spin moment": 0.0, "spin moment of V": 0.69}, "vCPU_hours": 402, "longest_run": "Our DFT code, HSEsol relaxation (112 atoms, 2 k-points, spin-polarised, 8 steps): 3.9 h on 32 vCPUs (Intel Xeon)"}, {"method": "PBE0", "program": "our DFT code", "qualified_as": {"magnetic order": "undecided", "net spin moment": "in its own antiferromagnetic order"}, "values": {"magnetic order": "antiferromagnetic", "net spin moment": 0.0, "spin moment of V": 0.7}, "vCPU_hours": 91, "longest_run": "Our DFT code, PBE0 single point (112 atoms, 2 k-points, spin-polarised): 59 min on 32 vCPUs (Intel Xeon)"}, {"method": "r²SCAN0", "program": "our DFT code", "qualified_as": {"magnetic order": "undecided", "net spin moment": "in its own antiferromagnetic order"}, "values": {"magnetic order": "antiferromagnetic", "net spin moment": 0.0, "spin moment of V": 0.73}, "vCPU_hours": 82, "longest_run": "Our DFT code, r²SCAN0 single point (112 atoms, 2 k-points, spin-polarised): 43 min on 32 vCPUs (Intel Xeon)"}, {"method": "r²SCANh", "program": "our DFT code", "qualified_as": {"net spin moment": "in its own antiferromagnetic order"}, "values": {"magnetic order": "antiferromagnetic", "net spin moment": 0.0, "spin moment of V": 0.71}, "vCPU_hours": 66, "longest_run": "Our DFT code, r²SCANh single point (112 atoms, 2 k-points, spin-polarised): 31 min on 32 vCPUs (AMD EPYC)"}]}, "without_a_value": [{"methods": ["AM05 in VASP", "BEEF-vdW in VASP", "vdW-DF2 in VASP", "rev-vdW-DF2 in VASP", "optB86b-vdW in VASP", "optB88-vdW in VASP", "vdW-DF-cx in VASP", "vdW-DF3-opt2 in VASP", "rVV10 in VASP", "PBEsol in VASP", "r²SCAN in VASP", "PBE in VASP", "revTPSS in VASP"], "why": "It gave no result. It was stopped before it finished."}, {"methods": ["r²SCAN in ABINIT"]}, {"methods": ["MS2 in VASP"], "why": "It gave no result. VASP ran short of memory."}, {"methods": ["r²SCAN-L in VASP"], "why": "Our set-up doesn't run it."}, {"methods": ["OFR2 in VASP"], "why": "Our set-up doesn't run it."}, {"methods": ["linear response for U and V"], "why": "It gave no result. The calculation needed more memory than a run is given here."}, {"methods": ["linear response for U and V in r²SCAN"], "why": "Our set-up doesn't run it: At this cell's size and symmetry, the linear response could outlast the time that a run is given here."}]}